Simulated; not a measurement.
{"formula": "CsCoRuF6", "space_group": "P-1", "property": "refractive index and optical absorption", "method": {"name": "r²SCAN+U by independent particles, moved to HSE06's gap, without excitons, local fields, phonons or spin–orbit coupling", "program": "dft", "known_error": "We have no test on magnets, and in our tests on 54 other crystals with direct gaps over 1.2 eV, it missed the refractive index measured below the gap by 3% on average."}, "notes": ["The onsets share the error of HSE06's gap. In our tests on 44 magnetic insulators of 3d metals, HSE06 missed the measured gap, mostly an edge of absorption, by 0.7 eV on average, and was usually too wide.", "Coordinates of k are in the reciprocal axes of the conventional cell.", "The remaining notes are on the crystal's structure and ground state.", "The crystal's structure is within 0.1 Å of space group C2/m.", "r²SCAN+U can choose the wrong magnetic order, or give one to a crystal that really has none.", "With a U, an order of the d orbitals can distort a crystal far more than it really does."], "caution": "Some of these results are doubtful; see the notes after them.", "values": {"refractive_index_at_long_wavelengths": 1.6, "electronic_permittivity": 2.55, "refractive_index_at_589_nm": 1.62, "refractive_index_at_589_nm_by_polarisation": {"at 18° from a": 1.61, "at 57° from c": 1.61, "at 59° from b": 1.65}, "birefringence_at_long_wavelengths": 0.026, "birefringence_at_589_nm": 0.047, "abbe_number": null, "onset_of_direct_absorption_at_1_per_μm_eV": 2.87, "onset_above_band_gap_eV": 0.38, "onset_of_direct_absorption_at_10_per_μm_eV": 4.59, "direct_absorption_at_589_nm_per_μm": 0, "efficiency_of_an_ideal_solar_cell_0.5_μm_thick_by_direct_absorption_percent": 2.7}, "structure": {"cell": {"a": 7.388, "b": 7.417, "c": 7.42, "alpha": 60.23, "beta": 60.54, "gamma": 60.37}, "sites": [["Cs", "2i", 0.3796, 0.3702, 0.3677], ["Co", "1a", 0, 0, 0], ["Co", "1d", 0.5, 0, 0], ["Ru", "1b", 0, 0, 0.5], ["Ru", "1c", 0, 0.5, 0], ["F", "2i", 0.0625, 0.6715, 0.0851], ["F", "2i", 0.0656, 0.0827, 0.6713], ["F", "2i", 0.0905, 0.671, 0.6715], ["F", "2i", 0.3169, 0.93, 0.3271], ["F", "2i", 0.3175, 0.3275, 0.9319], ["F", "2i", 0.3187, 0.9288, 0.9327]], "relaxed_in": "r²SCAN+U (U = 2.3 eV on Co)", "starting_structure": "a calculated one from the Alexandria database"}, "ground_state": {"method": "r²SCAN+U", "program": "dft", "energy_above_hull_meV_per_atom": 30, "magnetic_order": "ferrimagnetic", "kind_of_order_is_decided_in_this_method": false}, "notes_on_the_results": {"notes": ["Every transition is moved up by 1.84 eV, which makes the least direct gap 2.50 eV, as in HSE06. That is also its band gap.", "The transition across r²SCAN+U's least direct gap, at the zone-boundary point k = (0, 0.5, 0.5), is forbidden or nearly so: its Kane energy 2|p|²/m is under 0.01 eV. No transition at that point up to 3.0 eV higher has a mean Kane energy of 1 eV.", "Direct absorption that is under 1 per μm, but can still matter in a thick piece, begins at the least direct gap of 2.50 eV.", "Some polarisation reaches 1 per μm at 2.85 eV, but from 3.05 to 4.25 eV none does, and only at 4.76 eV do they all. The first polarisation lies at 55° from b and the last along a, 88° apart. In between, the strongest absorption falls back to 0.00 per μm, at 3.32 eV.", "Up to 10 eV, the mean ε₂, smoothed by 0.1 eV, has peaks of 0.18 at 2.9 eV, 0.71 at 4.7 eV, 0.95 at 7.2 eV and 1.9 at 9.4 eV.", "The mean index rises by 0.0275 from 656 to 486 nm, for an Abbe number of 22.7, which doesn't count, since the crystal absorbs at or near those wavelengths.", "Sunlight (AM1.5G) offers 6.2 mA/cm² above the band gap of 2.50 eV, of which a film 500 nm thick on a mirror, with no reflection at its front, absorbs 1.4. With only the radiative loss of a perfect absorber with that gap, a film's efficiency would be 2.7%. That is as uncertain as the absorption near the edge.", "The shift exceeds the gap that it corrects, so the strength of the absorption near the edge is uncertain. Where that absorption is strong, the index is uncertain too, even at long wavelengths. In a magnet one shift for all transitions is crude, and those within an ion's own shell, which colour many such crystals, are missing.", "A weaker band lies below the main absorption, and the onset at 1 per μm may be either's.", "The remaining notes are on the crystal's structure and ground state.", "The crystal's relaxation began in space group Imma with 18 atoms in the primitive cell, and didn't keep that symmetry.", "The magnetic order is undecided, since the lowest states are too close to rank with confidence.", "The crystal has moments on Ru, which has no U, and in our tests on such compounds the gap in r²SCAN+U was typically a third of HSE06's.", "The ground state leaves out spin–orbit coupling, which is strong on Ru, and can change or remove the moments, and with them the order and any gap."]}, "run_times": {"this_property": ["HSE06 single point with band energies, with its SCF unconverged (18 atoms, 3×3×3 k-mesh, bands at 8 k-points, spin-polarised): 2.1 min on 16 vCPUs (Intel Xeon).", "HSE06 single point with band energies (18 atoms, 3×3×3 k-mesh, bands at 8 k-points, spin-polarised): 33 min on 16 vCPUs (Intel Xeon).", "r²SCAN+U single point with independent-particle optics (18 atoms, 144 k-points, 72-point k-mesh for the optics, 166 bands, k·p interpolation between the k-points, spin-polarised): 3.1 min on 16 vCPUs (Intel Xeon).", "r²SCAN+U single point with independent-particle optics (18 atoms, 144 k-points, 1 k-point for the optics, 45 empty bands, spin-polarised): 91 s on 16 vCPUs (AMD EPYC).", "Together these used 11 vCPU-hours."]}}